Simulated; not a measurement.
{"step": "SiH3CH3* → SiH2CH3* + H*", "covered_by": "CH3*, 6 in the cell, or 5.2 a nm²", "face": "NiSi(111)", "about": "Part of a network of reactions for the thermal atomic layer deposition of NiSi on itself. The slab was cut from the crystal at rev-vdW-DF2's lattice (a = 5.156, b = 3.364, c = 5.600 Å), and is 8.2 Å thick, with its lowest 57% of atoms held and Ni and Si outermost. In rev-vdW-DF2 it had the lowest surface energy, by only 1 to 3%, of 39 endings of 9 low-index faces that aren't polar, each in its smallest cell, at chemical potentials midway between those of the film's equilibria with its two neighbouring solids. In rev-vdW-DF2's tests of this slab with Cl, CO and an adatom, a finer k-mesh than the energies' moved an energy of adsorption by up to 0.01 eV (0.8%), a wider cell (where the site was the same) by 0.009 eV (0.7%), and more held layers by 0.03 eV (2.3%), where the percentages are of those energies' mean size.", "method": "Plane-wave PAW DFT in our DFT code. rev-vdW-DF2 made the structures and vibrations, from starts that learned potentials proposed, and r²SCAN+rVV10, optB88-vdW and RPBE are single points on those structures. optB88-vdW is close kin to rev-vdW-DF2, so their agreement shows little. RPBE has no dispersion, so it binds large fragments too weakly, to the slab and to each other. A star marks what is adsorbed. Energies are electronic, with no zero-point energy unless they say so. PET-MAD ran with D3 dispersion. The slab is Ni42Si48, with its lowest 51 atoms held, in a cell of 1.16 nm² by 27.5 Å, with a dipole correction. Its k-mesh is 2×2 shifted for structures and 3×3 shifted for energies, which are extrapolated from a Gaussian smearing of 0.2 eV. Each energy had a search for lower electronic states. rev-vdW-DF2's also tested for a magnet, and the other methods have spin only where it found one. In a bond or a structure the slab's atoms are marked (s) and the layer's (l), and z is from the slab's highest atom under the layer alone. Atoms count as bonded within 1.22 times the sum of their covalent radii plus 0.1 Å, and hollows of different stacking aren't told apart. Wavenumbers are with the slab held still, so by the reduced mass the stretch of a bond to one of its atoms is too low, by up to about half where that atom is much the lighter. The layer is held still too, so the stretch of a heavy atom's bond to one of its light atoms can be several times too low. The layer's copies are spectators, and whatever the equation names is added to them. Every structure has that same count, which stay whole on the slab but are arranged anew, and its energy is taken against the layer alone, as its own search arranged it, which needn't be the lowest way. What is added can squeeze the spectators into the rest of a small cell, which can cost more than on a wide face at this coverage. Only a metal atom that is added, bare or in a complex, may bond to spectators, and not if one of its ligands is their like. Any other bond to one counts as another species, and so as another step. Whether such a layer would form, or last at a process's temperature, isn't tested here. Each reactant and product is at its lowest found, in a cell of its own with the whole layer. But SiH3CH3* was sought by landing the free molecule, so a lower form may lie behind a barrier. A path may pass through such a form, and the values still count from the given one.", "the_layer_alone_in_rev-vdW-DF2": {"copies_by_their_bonds": {"C to 1 Si": 6}}, "search": "The learned potential PET-MAD began 18 scans and 40 guesses with the bonds half made, tried tops in 112 further arrangements of the spectators, and refined the lowest. DFT tried 2 of its lowest paths, and a lower one may exist. Moves between sites, of the spectators too, are taken to be faster than the step.", "known_errors": ["Against 15 barriers of small molecules on Ru, Rh, Ir and NiAl, derived from measurements (three are those of functionals that match molecular beams, one of them RPBE), the mean absolute error was 0.41 eV (46% of the mean size) in rev-vdW-DF2, 0.50 (55%) in r²SCAN+rVV10, 0.35 (39%) in optB88-vdW and 0.16 (18%) in RPBE. On average rev-vdW-DF2 put the 7 from the gas 0.56 eV (77%) too low, the 5 splittings on the surface 0.29 eV (31%) too low and the 3 recombinations 0.28 eV (22%) too high. In rev-vdW-DF2, 29 differences between them of over 0.2 eV (0.87 on average) were 58% off, and 86% had the right sign. So rev-vdW-DF2 missed our pass mark (0.2 eV and 25%, with differences under 50% off and 85% right in sign). RPBE met it. Trends between faces are barely tested. No measured case had a halogen, a precursor or a large ligand, or was on Mo or a silicide.", "That check is of clean faces. Among spectators only two values were checked, water's binding among O on Ru and CO's barrier to burning among O on Rh (with 0.44 of a layer, against the measured 0.5), and the mean absolute error was 0.18 eV (20% of the mean size) in rev-vdW-DF2, 0.33 (37%) in r²SCAN+rVV10, 0.18 (21%) in optB88-vdW and 0.27 (30%) in RPBE. These are too few for a pass.", "A lower arrangement may exist. A fragment that is no step's reactant has seldom had such a start.", "Of 161 random states and tops on covered faces, a search twice as long from another seed found one lower by over 0.1 eV for 29 (18%), by 1.12 eV at most, and only a higher one for 25. It found one for 1 of the 2 that had none.", "In 14 random cases with no spin in the narrower cells, VASP's r²SCAN+rVV10 gave the saddles' heights over their two ends within 0.008 eV of this program's on average (1.0% of their mean size), and 0.04 eV at worst."], "outcome": "The top is a saddle that was converged on DFT's forces, with a negative curvature along its mode. DFT relaxations from its two sides gave the structures before and after it. Those could stop at 0.05 eV/Å, so either may be a shelf and no true minimum. It's the highest point of a path of several stages, not all of which DFT followed. The reactants are still whole on both sides of this saddle, so it only changes how they're bound. A further search went on from there towards the products, and its top lies 0.01 eV lower in rev-vdW-DF2.", "top_above_the_reactants_eV": {"covered": {"rev-vdW-DF2": 0.53, "r²SCAN+rVV10": 0.41, "optB88-vdW": 0.72, "RPBE": 1.1, "range": "0.69 eV, 100% of their mean size (0.31 eV without RPBE)"}, "clean": {"rev-vdW-DF2": 0.18, "r²SCAN+rVV10": 0.12, "optB88-vdW": 0.28, "RPBE": 0.33}}, "top_above_the_free_molecule_eV": {"covered": {"rev-vdW-DF2": 0.26, "r²SCAN+rVV10": 0.14, "optB88-vdW": 0.35, "RPBE": 1.25, "range": "1.11 eV, 222% of their mean size (0.21 eV without RPBE)", "signs": "agree"}, "clean": {"rev-vdW-DF2": -0.2, "r²SCAN+rVV10": -0.3, "optB88-vdW": -0.13, "RPBE": 0.48}}, "top_above_the_products_eV": {"covered": {"rev-vdW-DF2": 0.6, "r²SCAN+rVV10": 0.7, "optB88-vdW": 0.61, "RPBE": 0.52, "range": "0.18 eV, 30% of their mean size (0.10 eV without RPBE)"}, "clean": {"rev-vdW-DF2": 1.38, "r²SCAN+rVV10": 1.51, "optB88-vdW": 1.48, "RPBE": 1.48}}, "reaction_energy_eV": {"covered": {"rev-vdW-DF2": -0.07, "r²SCAN+rVV10": -0.29, "optB88-vdW": 0.11, "RPBE": 0.59, "range": "0.88 eV, 332% of their mean size (0.40 eV without RPBE)", "signs": "differ"}, "clean": {"rev-vdW-DF2": -1.2, "r²SCAN+rVV10": -1.39, "optB88-vdW": -1.19, "RPBE": -1.16}}, "rise_of_the_top_from_the_clean_face_eV": {"rev-vdW-DF2": 0.46, "r²SCAN+rVV10": 0.44, "optB88-vdW": 0.49, "RPBE": 0.78, "range": "0.34 eV, 63% of their mean size (0.05 eV without RPBE)", "signs": "agree"}, "rates": {"about": "By transition-state theory, at kT/h over the highest in free energy of the top and the two sides, with no tunnelling, diffusion or count of equivalent paths. Where two fragments meet, a constant is per site, and is to be multiplied by both coverages. The adsorbate's atoms vibrate harmonically on a rigid slab, with imaginary modes and those under 50 cm⁻¹ raised to that, which understates the entropy of what is loosely bound. They leave out the layer's own vibrations and the entropy of its arrangements.", "°C": [200, 300, 400], "forward": {"rev-vdW-DF2_zero_point_change_to_the_top_eV": -0.01, "rev-vdW-DF2_prefactor_over_the_top_at_300_°C_per_s": "2.3e+10", "log10_rate_constant_per_s": {"rev-vdW-DF2": [4.9, 5.8, 6.4], "r²SCAN+rVV10": [6.1, 6.8, 7.3], "optB88-vdW": [2.9, 4.1, 5.0], "RPBE": [-1.3, 0.7, 2.1], "range": [7.4, 6.1, 5.2], "range_without_RPBE": [3.2, 2.7, 2.3]}}, "backward": {"rev-vdW-DF2_zero_point_change_to_the_top_eV": 0.0, "rev-vdW-DF2_prefactor_over_the_top_at_300_°C_per_s": "8.8e+12", "log10_rate_constant_per_s": {"rev-vdW-DF2": [6.6, 7.7, 8.5], "r²SCAN+rVV10": [5.5, 6.8, 7.7], "optB88-vdW": [6.5, 7.6, 8.4], "RPBE": [7.4, 8.4, 9.1], "range": [1.9, 1.6, 1.4], "range_without_RPBE": [1.1, 0.9, 0.8]}}, "from_the_gas": {"about": "Of an ideal gas that is trapped at every collision, and then either leaves or takes this step, on 15 sites a nm². It assumes a free way to where the path begins, which may be a ready hole in the layer, so the real chance may be orders of magnitude lower.", "collisions_per_site_and_s_at_10_Pa": [12000.0, 11000.0, 10000.0], "log10_chance_per_collision_if_the_way_in_is_free": {"rev-vdW-DF2": [-7.5, -6.8, -6.4], "r²SCAN+rVV10": [-6.2, -5.8, -5.5], "optB88-vdW": [-8.5, -7.7, -7.1], "RPBE": [-18.0, -15.6, -13.8], "range": [11.8, 9.8, 8.3], "range_without_RPBE": [2.3, 1.9, 1.6]}}}, "in_rev-vdW-DF2": {"apart": {"SiH3CH3*": "it lies clear of the slab", "SiH2CH3*": "Si to 1 Ni and 1 Si; H to 1 Ni", "H*": "H to 1 Ni and 1 Si"}, "along_the_path": {"before": {"eV_against_the_top_on_the_structures_mesh": -0.38, "parting_Si5–H7_Å": 1.54, "bonded": "H to 1 Ni"}, "top": {"eV_against_the_top_on_the_structures_mesh": 0.0, "parting_Si5–H7_Å": 1.66, "bonded": "Si to 1 Ni and 1 Si; H to 1 Ni"}, "after": {"eV_against_the_top_on_the_structures_mesh": -0.09, "parting_Si5–H7_Å": 1.69, "bonded": "Si to 2 Ni and 1 Si; H to 1 Ni (×2)"}}, "at_the_top": {"bonds_to_the_slab_Å": {"Si5–Ni(s)": [2.4], "Si5–Si(s)": [2.87], "H7–Ni(s)": [1.56]}, "own_bonds_Å": {"C1–H2": 1.1, "C1–H3": 1.1, "C1–H4": 1.09, "C1–Si5": 1.9, "Si5–H6": 1.49, "Si5–H7": 1.66, "Si5–H8": 1.54}, "bader_charge_e": 0.04, "bader_charges_e": {"C1": -0.69, "H2": 0.01, "H3": 0.01, "H4": 0.02, "Si5": 2.45, "H6": -0.65, "H7": -0.5, "H8": -0.62}, "work_function_eV": {"the_layer_alone": 4.12, "with_it": 3.86}, "wavenumbers_cm-1": "48i 100 120 130 205 245 383 521 627 644 678 827 850 873 1225 1273 1401 1411 1670 1801 2193 2940 3006 3064", "to_the_nearest_spectators_Å": ["H6–H(l) 1.96", "H6–H(l) 2.09", "H8–H(l) 2.16"], "structure_Å": "C1 0.00 0.00 3.65; H2 0.44 0.94 4.03; H3 0.38 -0.82 4.28; H4 -1.09 0.05 3.78; Si5 0.61 -0.31 1.89; H6 2.09 -0.43 2.05; H7 0.40 1.25 1.36; H8 0.08 -1.69 1.45; Si(s) 1.90 -0.63 -0.66; Ni(s) 0.34 0.91 -0.16; H(l) 3.34 -1.93 2.02; H(l) 4.06 0.26 2.25; H(l) -1.55 -2.68 2.45"}}, "notes": ["In RPBE the reactant lies above the free molecule at this structure, so barriers and rates from that state mean little there."], "doubts": ["The barrier to getting through the layer from the gas has no estimate here, and may be what limits this step."], "run_times": ["a search for a fragment's layers with the learned potential PET-MAD (154 atoms): 2,962 s on 16 vCPUs (AMD EPYC).", "anneals by molecular dynamics, and relaxations with a learned potential, and not DFT (114 atoms): 121 s on one shared H100.", "relaxations with a learned potential, and not DFT (114 atoms): 2 s on one shared H100.", "rev-vdW-DF2 relaxation of a slab in our DFT code, 5 runs (114 atoms): 103 to 122 s each on 16 vCPUs (AMD EPYC).", "rev-vdW-DF2 single point on a slab in our DFT code, with a search for lower electronic states, 4 runs (114 to 122 atoms): 38 to 482 s each on 16 vCPUs (AMD EPYC, Intel Xeon).", "a search for a fragment's poses with the learned potential PET-MAD (98 atoms): 425 s on 16 vCPUs (AMD EPYC).", "a search for a step's saddles with the learned potential PET-MAD, 3 runs (98 to 122 atoms): 2,138 to 3,889 s each on 16 vCPUs (AMD EPYC, Intel Xeon).", "a search for a fragment's poses among spectators with the learned potential PET-MAD (122 atoms): 807 s on 16 vCPUs (Intel Xeon).", "rev-vdW-DF2 search for a saddle and its ends in our DFT code, with the learned potential PET-MAD choosing the steps, 2 runs (122 atoms): 752 to 2,579 s each on 16 vCPUs (AMD EPYC, Intel Xeon).", "r²SCAN+rVV10 single point on a slab in our DFT code, with a search for lower electronic states, 2 runs (114 to 122 atoms): 143 to 145 s each on 16 vCPUs (AMD EPYC).", "optB88-vdW single point on a slab in our DFT code, with a search for lower electronic states, 2 runs (114 to 122 atoms): 60 to 188 s each on 16 vCPUs (AMD EPYC, Intel Xeon).", "RPBE single point on a slab in our DFT code, with a search for lower electronic states, 2 runs (114 to 122 atoms): 59 to 75 s each on 16 vCPUs (Intel Xeon).", "rev-vdW-DF2 force constants of an adsorbate by finite differences in our DFT code, 2 runs (122 atoms): 483 to 670 s each on 16 vCPUs (AMD EPYC, Intel Xeon)."]}